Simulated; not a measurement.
{"material": "amorphous SiO₂/largely crystalline HfO₂ with an oxide layer of 75% Ga and 25% Sc", "family": "dipole layers between amorphous silica and largely crystalline hafnia", "design": {"dopant": "Sc", "codopant": "Ga", "share": 75}, "added_cations_1e14_per_cm2": {"Ga": 5.44, "Sc": 1.81}, "method": "Learned potentials made this structure. NEP89 quenched the two films, and PET-MAD relaxed them, and then, with every mass set to 25 u, melted the middle of the stack at 5000 K, held it at 3200 K for 4.5 ps, cooled it to 1400 K in 9 ps and then to 100 K, and relaxed it. r²SCAN at 500 eV (PAW, Γ point, dipole correction) then relaxed it for up to 12 steps, towards 0.12 eV/Å. Atoms tagged 0 stayed where the potentials put them, and those tagged 2 moved as one body. The undoped stacks' and crystalline oxides' values were calculated beforehand in the DFT code, with the same PAW files. A threshold shift is the vacuum step of a blank, which is the same stack with a layer of HfO₂, less this stack's.", "check_against_measurements": "This method missed its check: for six elements, differences between mean shifts were 0.32 V off, where 0.25 was allowed and predicting no change gives 0.44. That supports a large change's direction, and not its size. The other quantities are unchecked. No measured shift was compared for Ga. Measured with Sc alone, in other stacks: −0.05 V for a whole film of its oxide, with fixed charge taken out (Adachi et al., ECS Transactions 11(4), 157, 2007).", "limits": "There is no silicon channel, gate metal or fixed charge, and the layer was put at the interface by hand. The potentials have no explicit long-range electrostatics. PET-MAD's energies favour large dipoles more than r²SCAN's do, so it probably exaggerates differences between layers. The slab's free faces can set its gap. The melt's height is fixed by an assumed volume for each oxide, which the added thickness mostly repeats.", "note": "This is one small glass. Its step scatters from glass to glass by 0.6 to 1.2 V, depending on the layer, so only the mean of many is a prediction. A state's shares are as the DFT code divides it among the atoms, and another division would give other shares.", "zero_of_the_shifts": "The blank only adds HfO₂ to HfO₂, which should shift nothing, yet its vacuum step lies 0.26 ± 0.05 V from that of the stack with no layer, for an unknown cause. So the zero of these shifts is unsure by about that much, and those from the blank were mostly more negative than the measured ones.", "threshold_shift_of_all_cells_V": {"mean": 0.043, "standard_error": 0.068, "cells": 127, "mean_from_the_stack_with_no_layer": 0.308}, "r2SCAN": {"vacuum_step_hafnia_less_silica_eV": -1.612, "slab_gap_eV": 3.97, "highest_filled_state_shares": {"Si": 0.04, "O": 0.95, "Hf": 0.0, "Ga": 0.0, "Sc": 0.01}, "lowest_empty_state_shares": {"Si": 0.1, "O": 0.54, "Hf": 0.19, "Ga": 0.16, "Sc": 0.01}, "threshold_shift_V": 0.139, "largest_force_left_eV_per_angstrom": 0.118, "dopants": {"Ga": {"effective_coordination_number": 4.08, "oxygen_bond_angstrom": 1.864, "share_of_its_oxygens_on_Si": 0.09, "share_of_its_oxygens_on_Hf": 1.0}, "Sc": {"effective_coordination_number": 4.44, "oxygen_bond_angstrom": 2.022, "share_of_its_oxygens_on_Si": 0.9, "share_of_its_oxygens_on_Hf": 0.4}}, "Si_O_Si_bridges": 40, "oxygens_on_one_Si": 15, "O_O_bonds": 0}, "structure_from_the_learned_potentials": {"cell_angstrom": [10.5, 10.5, 29.0], "elements": "Si Si O O O O O Si O O Si O O O Si O O O Si O O Si Si O O O O Si O O O O Si O Si O Si O Si O O O O O Si O Si Si Si O O Si Si O O O O O O Si O O O O O Si O Si Si O Si O O O O Hf O Hf Hf Hf O O O O O O Hf Hf Hf O O O Hf Hf Hf O O O O O Hf O O O O Hf Hf O O Hf O Hf O O O Hf Hf O O O Hf Hf O O Hf O Hf Hf O Hf O Hf O O O O O O O O O O O O O O O O Ga Ga O O O Sc O Ga Ga O Ga Ga O Sc O O", "tags": "00011101010000001100100100011011000111101101111110000000010110110001011022212212211211211212211211212222111122221212121212111122212211111111222211111111111111111111", "positions_angstrom": [[7.484, 8.54, 6.442], [7.099, 0.85, 6.431], [1.597, 6.34, 6.1], [6.553, 1.705, 12.188], [2.693, 4.843, 12.646], [8.575, 10.425, 11.719], [4.735, 9.194, 9.109], [2.931, 8.176, 12.008], [6.748, 2.186, 5.564], [0.583, 0.446, 10.915], [2.865, 2.581, 6.567], [6.34, 3.605, 7.675], [8.898, 7.745, 6.489], [1.711, 3.65, 6.13], [1.023, 4.974, 6.741], [5.766, 0.5, 7.33], [9.987, 4.866, 12.82], [5.161, 4.067, 13.0], [5.43, 6.338, 6.206], [4.28, 2.982, 5.927], [7.656, 4.04, 12.036], [6.027, 9.98, 8.581], [9.657, 0.68, 8.261], [10.066, 2.558, 11.814], [5.428, 6.012, 7.821], [2.886, 7.628, 8.057], [1.308, 4.886, 8.343], [2.87, 5.542, 11.194], [1.404, 6.06, 10.668], [9.919, 5.189, 6.55], [6.651, 0.224, 9.901], [8.782, 2.821, 14.168], [6.574, 5.019, 8.458], [10.076, 2.051, 9.055], [5.82, 3.424, 6.134], [1.791, 2.735, 10.429], [7.223, 0.618, 11.315], [2.803, 9.07, 15.472], [10.048, 3.268, 13.289], [6.456, 7.503, 5.776], [4.487, 2.177, 10.341], [9.644, 4.928, 10.177], [7.07, 8.876, 7.99], [3.772, 6.852, 11.494], [3.869, 4.708, 13.768], [6.442, 4.846, 9.999], [8.776, 5.119, 11.606], [4.107, 9.3, 14.502], [9.89, 9.854, 10.829], [3.097, 2.569, 8.166], [2.08, 8.963, 5.971], [1.762, 10.338, 6.801], [2.645, 7.499, 6.452], [8.332, 1.097, 7.451], [2.472, 10.2, 8.245], [7.482, 9.965, 5.63], [10.321, 6.966, 8.5], [2.604, 8.844, 10.531], [4.007, 6.961, 5.763], [0.388, 5.713, 9.443], [3.866, 9.183, 12.907], [2.395, 1.121, 6.046], [9.376, 9.963, 9.287], [3.593, 4.523, 10.156], [0.201, 0.15, 7.13], [9.241, 6.435, 7.379], [7.943, 5.784, 8.07], [0.378, 2.005, 10.532], [3.154, 8.936, 8.979], [10.344, 8.487, 11.391], [3.239, 2.938, 9.726], [5.884, 4.93, 5.478], [5.612, 4.115, 21.505], [5.614, 7.616, 21.499], [8.14, 0.622, 21.7], [0.026, 7.659, 19.335], [8.137, 7.62, 21.696], [4.356, 0.615, 23.083], [5.539, 0.552, 19.374], [9.605, 4.118, 23.095], [2.886, 7.612, 21.69], [0.177, 7.878, 17.228], [10.274, 4.146, 17.22], [0.365, 0.628, 21.501], [1.512, 2.422, 19.855], [9.526, 9.378, 19.3], [4.357, 4.113, 23.088], [1.521, 3.72, 15.922], [1.497, 7.5, 15.547], [5.645, 2.367, 23.463], [4.263, 6.017, 14.625], [0.361, 4.116, 21.512], [9.606, 7.618, 23.084], [5.737, 6.412, 15.959], [5.664, 7.639, 19.45], [3.206, 2.361, 23.517], [1.541, 9.098, 19.764], [7.381, 3.936, 17.967], [0.397, 9.37, 23.446], [6.718, 9.372, 19.891], [1.774, 9.366, 21.978], [0.363, 7.614, 21.501], [2.89, 0.618, 21.692], [3.207, 9.363, 23.504], [4.482, 0.084, 17.617], [0.182, 0.466, 19.451], [5.669, 4.323, 19.25], [4.97, 5.26, 17.442], [8.456, 5.873, 23.516], [9.609, 0.619, 23.086], [5.616, 0.626, 21.503], [1.77, 2.366, 21.991], [2.206, 4.176, 18.042], [5.645, 9.366, 23.45], [4.433, 2.446, 19.119], [7.022, 5.868, 21.988], [6.942, 3.488, 14.066], [8.137, 4.119, 21.709], [4.724, 0.261, 14.929], [3.207, 5.868, 23.514], [2.937, 9.335, 18.141], [7.024, 9.37, 21.987], [9.611, 2.12, 18.975], [6.925, 0.774, 17.833], [6.176, 9.866, 16.426], [6.763, 2.337, 19.912], [4.354, 7.613, 23.078], [1.769, 5.863, 21.991], [8.458, 9.369, 23.515], [0.463, 4.202, 19.235], [0.396, 5.87, 23.462], [7.021, 2.369, 21.993], [1.727, 0.494, 18.162], [9.561, 5.797, 19.137], [5.799, 8.115, 17.47], [2.719, 7.392, 17.491], [6.82, 5.932, 19.834], [5.379, 8.402, 15.03], [2.769, 2.141, 16.575], [1.509, 5.947, 19.752], [8.458, 2.368, 23.522], [5.645, 5.867, 23.455], [0.397, 2.365, 23.465], [2.886, 4.114, 21.706], [1.81, 7.675, 13.112], [1.677, 5.598, 15.496], [7.978, 6.641, 16.786], [3.37, 3.532, 14.766], [3.052, 5.825, 18.424], [2.768, 2.194, 18.425], [4.313, 5.944, 19.725], [8.521, 6.651, 11.903], [0.781, 2.993, 14.272], [5.744, 3.484, 11.162], [10.145, 7.691, 14.715], [4.27, 2.027, 15.512], [7.895, 2.217, 18.421], [4.2, 9.168, 19.63], [8.696, 5.173, 17.562], [9.053, 8.009, 16.188], [7.997, 9.433, 15.983], [10.275, 7.129, 12.753], [6.897, 5.188, 14.975], [6.011, 2.432, 15.445]]}, "structure_after_r2SCAN": {"cell_angstrom": [10.5, 10.5, 29.0], "elements": "Si Si O O O O O Si O O Si O O O Si O O O Si O O Si Si O O O O Si O O O O Si O Si O Si O Si O O O O O Si O Si Si Si O O Si Si O O O O O O Si O O O O O Si O Si Si O Si O O O O Hf O Hf Hf Hf O O O O O O Hf Hf Hf O O O Hf Hf Hf O O O O O Hf O O O O Hf Hf O O Hf O Hf O O O Hf Hf O O O Hf Hf O O Hf O Hf Hf O Hf O Hf O O O O O O O O O O O O O O O O Ga Ga O O O Sc O Ga Ga O Ga Ga O Sc O O", "tags": "00011101010000001100100100011011000111101101111110000000010110110001011022212212211211211212211211212222111122221212121212111122212211111111222211111111111111111111", "positions_angstrom": [[7.484, 8.54, 6.442], [7.099, 0.85, 6.431], [1.597, 6.34, 6.1], [6.708, 1.624, 12.204], [2.901, 4.844, 12.53], [8.643, 10.272, 11.701], [4.735, 9.194, 9.109], [3.133, 8.142, 11.889], [6.748, 2.186, 5.564], [0.647, 0.375, 10.825], [2.865, 2.581, 6.567], [6.34, 3.605, 7.675], [8.898, 7.745, 6.489], [1.711, 3.65, 6.13], [1.023, 4.974, 6.741], [5.766, 0.5, 7.33], [10.181, 4.757, 12.736], [5.384, 4.053, 12.87], [5.43, 6.338, 6.206], [4.28, 2.982, 5.927], [7.836, 3.914, 11.92], [6.027, 9.98, 8.581], [9.657, 0.68, 8.261], [10.095, 2.438, 11.759], [5.428, 6.012, 7.821], [2.886, 7.628, 8.057], [1.308, 4.886, 8.343], [2.975, 5.54, 11.073], [1.458, 6.059, 10.662], [9.919, 5.189, 6.55], [6.681, 0.211, 9.905], [9.023, 2.777, 14.166], [6.574, 5.019, 8.458], [10.076, 2.051, 9.055], [5.82, 3.424, 6.134], [1.834, 2.696, 10.434], [7.309, 0.503, 11.319], [3.227, 8.968, 15.31], [10.249, 3.164, 13.204], [6.456, 7.503, 5.776], [4.51, 2.162, 10.353], [9.722, 4.882, 10.13], [7.07, 8.876, 7.99], [3.915, 6.837, 11.276], [4.095, 4.698, 13.629], [6.44, 4.854, 10.001], [8.927, 5.039, 11.579], [4.466, 9.234, 14.272], [9.961, 9.774, 10.767], [3.097, 2.569, 8.166], [2.08, 8.963, 5.971], [1.762, 10.338, 6.801], [2.645, 7.499, 6.452], [8.332, 1.097, 7.451], [2.472, 10.2, 8.245], [7.482, 9.965, 5.63], [10.321, 6.966, 8.5], [2.618, 8.845, 10.513], [4.007, 6.961, 5.763], [0.424, 5.726, 9.427], [4.14, 9.132, 12.696], [2.395, 1.121, 6.046], [9.374, 9.942, 9.259], [3.588, 4.519, 9.997], [0.201, 0.15, 7.13], [9.241, 6.435, 7.379], [7.943, 5.784, 8.07], [0.433, 1.941, 10.484], [3.154, 8.936, 8.979], [10.466, 8.399, 11.264], [3.268, 2.918, 9.714], [5.884, 4.93, 5.478], [6.055, 3.93, 21.183], [6.057, 7.43, 21.176], [8.582, 0.436, 21.377], [0.47, 7.488, 19.047], [8.58, 7.434, 21.374], [4.798, 0.43, 22.76], [5.983, 0.374, 19.059], [10.048, 3.932, 22.772], [3.328, 7.427, 21.367], [0.606, 7.755, 16.963], [10.623, 3.974, 16.963], [0.808, 0.443, 21.179], [1.949, 2.246, 19.544], [9.953, 9.191, 19.018], [4.8, 3.928, 22.766], [1.805, 3.564, 15.685], [1.904, 7.347, 15.259], [6.088, 2.182, 23.14], [4.468, 6.03, 14.466], [0.804, 3.93, 21.189], [10.048, 7.433, 22.761], [6.074, 6.38, 15.704], [6.088, 7.464, 19.126], [3.649, 2.176, 23.195], [1.981, 8.911, 19.456], [7.786, 3.776, 17.668], [0.84, 9.184, 23.123], [7.152, 9.182, 19.574], [2.217, 9.18, 21.656], [0.806, 7.429, 21.178], [3.332, 0.433, 21.37], [3.65, 9.178, 23.181], [4.909, -0.035, 17.308], [0.609, 0.271, 19.138], [6.079, 4.148, 18.939], [5.382, 5.176, 17.165], [8.899, 5.688, 23.194], [10.052, 0.434, 22.764], [6.059, 0.44, 21.181], [2.212, 2.18, 21.669], [2.605, 4.008, 17.739], [6.088, 9.181, 23.128], [4.851, 2.292, 18.797], [7.464, 5.682, 21.665], [7.178, 3.393, 13.928], [8.58, 3.933, 21.386], [5.084, 0.203, 14.621], [3.65, 5.683, 23.192], [3.374, 9.156, 17.799], [7.467, 9.184, 21.664], [10.045, 1.935, 18.676], [7.374, 0.606, 17.541], [6.588, 9.803, 16.094], [7.2, 2.156, 19.597], [4.797, 7.427, 22.755], [2.212, 5.677, 21.668], [8.901, 9.183, 23.192], [0.876, 4.024, 18.948], [0.839, 5.685, 23.14], [7.464, 2.184, 21.671], [2.174, 0.3, 17.888], [9.994, 5.636, 18.862], [6.192, 8.038, 17.156], [3.136, 7.193, 17.186], [7.251, 5.755, 19.511], [5.768, 8.346, 14.711], [3.033, 1.939, 16.271], [1.945, 5.759, 19.459], [8.9, 2.182, 23.199], [6.088, 5.681, 23.132], [0.84, 2.18, 23.143], [3.329, 3.929, 21.383], [2.086, 7.618, 13.035], [1.897, 5.439, 15.217], [8.358, 6.528, 16.553], [3.671, 3.491, 14.62], [3.475, 5.648, 18.141], [3.185, 2.019, 18.11], [4.73, 5.748, 19.456], [8.681, 6.56, 11.923], [1.057, 2.813, 14.043], [5.912, 3.364, 11.077], [10.505, 7.576, 14.515], [4.554, 1.912, 15.265], [8.334, 2.069, 18.106], [4.633, 8.994, 19.295], [9.068, 5.053, 17.318], [9.446, 7.899, 15.982], [8.401, 9.315, 15.694], [10.517, 7.014, 12.598], [7.18, 5.14, 14.721], [6.276, 2.355, 15.33]]}, "run_times": ["melt and quench of 2 cells with the learned potential PET-MAD, 64 runs (164 atoms): 2,055 to 5,384 s each on 4 vCPUs (AMD EPYC, Intel Xeon).", "r²SCAN relaxation, 128 runs (164 atoms): 103 to 858 s each on 16 vCPUs (AMD EPYC, Intel Xeon).", "HSE06 single point, 4 runs (164 atoms): 388 to 704 s each on 16 vCPUs (AMD EPYC, Intel Xeon)."]}